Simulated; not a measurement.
{"formula": "C20H28MnNa2O26", "space_group": "C2/m", "property": "magnetic ground state among collinear orders", "method": {"name": "r²SCAN+U+rVV10 (U = 1.7 eV on Mn)", "program": "dft", "known_error": "On oxides and halides with a U in our tests, it told rightly whether a magnet has a net moment or is an antiferromagnet in 158 of 184, missed measured ordered moments by 0.3 μB on average, and gave an order to 10 of 11 that really have none. Its competing phases and elements may have used any of our builds. Put on one zero, their energies agreed within 0.13 meV per atom in nine of ten, but about one magnetic run in fifty ended in another state."}, "notes": ["The moments are spins alone, and a site's is that within a sphere whose radius is about 0.4 of its atom's shortest bond.", "In our tests on oxides of divalent Mn or Ni, the gap in r²SCAN with a U was mostly too narrow, by up to 1.8 eV."], "caution": "Some of these results are doubtful; see the notes after them.", "structure": {"cell": {"a": 7.016, "b": 20.212, "c": 10.334, "beta": 102.4}, "sites": [["Na", "4i", 0.3172, 0, 0.3289], ["Mn", "2a", 0, 0, 0], ["H", "4h", 0, 0.1254, 0.5], ["H", "4h", 0, 0.3663, 0.5], ["H", "8j", 0.09, 0.1342, 0.0592], ["H", "8j", 0.0876, 0.3718, 0.0609], ["H", "8j", 0.1027, 0.039, 0.7686], ["H", "8j", 0.1178, 0.461, 0.933], ["H", "8j", 0.2298, 0.2491, 0.1577], ["H", "8j", 0.2233, 0.4617, 0.401], ["C", "4h", 0, 0.1788, 0.5], ["C", "4h", 0, 0.3128, 0.5], ["C", "8j", 0.1001, 0.2108, 0.6136], ["C", "8j", 0.0997, 0.2808, 0.6137], ["C", "8j", 0.1986, 0.1643, 0.7227], ["C", "8j", 0.1971, 0.3283, 0.7211], ["O", "4g", 0, 0.1051, 0], ["O", "4g", 0, 0.4013, 0], ["O", "4i", 0.0349, 0, 0.7929], ["O", "4i", 0.3149, 0, 0.094], ["O", "4i", 0.3284, 0, 0.5611], ["O", "8j", 0.2018, 0.1042, 0.6972], ["O", "8j", 0.2031, 0.3874, 0.6968], ["O", "8j", 0.2271, 0.1947, 0.1614], ["O", "8j", 0.226, 0.3125, 0.163]], "relaxed_in": "r²SCAN+U+rVV10 (U = 1.7 eV on Mn)", "starting_structure": "a measured one from the Crystallography Open Database"}, "values": {"magnetic_order": "ferromagnetic", "kind_of_order_is_decided_in_this_method": false, "net_moment_μB_per_formula_unit": 5.0, "magnetisation_T": 0.081, "site_moments_μB": {"Mn": 4.26}}, "ground_state": {"method": "r²SCAN+U+rVV10", "program": "dft", "energy_above_hull_meV_per_atom": 91}, "notes_on_the_results": {"notes": ["Its volume ends 6% smaller than in the measured structure from which it began. The calculation leaves out thermal and zero-point expansion.", "The magnetic order is undecided, since the lowest states are too close to rank with confidence. One of them has opposed spins and no net moment, and the values are for another. The spins lie 7.0 Å or more apart and hardly couple, so they would be paramagnetic at all but the lowest temperatures.", "This is the lowest state found from six collinear starts. With the full k-points, and relaxed only where that promised a gain, the best other state, in which the share of Mn–Mn pairs that are opposed is none at 7.02 Å, all at 10.33 Å and none at 10.70 Å, lies within 0.1 meV per Mn of it."]}}